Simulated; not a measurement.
{"formula": "Ti6MnSn2", "space_group": "P-62m", "property": "Bader charges", "method": {"name": "r²SCAN, with Bader's analysis of the density", "program": "our DFT code", "known_error": "In our tests on over 100 crystals, our DFT code's and VASP's mean charges of an element differed by 0.01 e in the median, and by about 0.3 e at most, in perchlorates, where our DFT code's match a calculation with all the electrons."}, "notes": ["Sites are numbered by element in the order of the structure's list, and are given only where an element's atoms differ by 0.05 e or more.", "A range is over the atoms of one site, which the magnetic order or its distortion makes unlike.", "A Bader charge is not an oxidation state: in a salt it's usually smaller, and in an alloy it also counts how the atoms share the space.", "Our own script averages the atoms' charges, and gives any maximum of the density on a bond between two like atoms of a non-metal or metalloid to those atoms.", "Electrons between the atoms, as in an electride, count as an atom's unless the density has a maximum there.", "The values leave out spin–orbit coupling.", "The remaining notes are on the crystal's structure and ground state.", "r²SCAN can give a metal moments that are too large, or that the real one lacks, and can choose the wrong order."], "caution": "The crystal's structure or ground state is in some doubt; see the notes after the results.", "structure": {"cell": {"a": 7.591, "c": 3.183}, "sites": [["Ti", "3f", 0.3704, 0, 0], ["Ti", "3g", 0.756, 0, 0.5], ["Mn", "1a", 0, 0, 0], ["Sn", "2d", "1/3", "2/3", 0.5]], "relaxed_in": "r²SCAN", "starting_structure": "a calculated one from the Open Quantum Materials Database"}, "values": {"mean_charges_e": {"Ti": 0.94, "Mn": -2.31, "Sn": -1.65}, "charges_of_unlike_sites_e": {"Ti1": {"from": 0.89, "to": 0.98}, "Ti2": 0.95}, "mean_basin_volumes_Å3": {"Ti": 13.1, "Mn": 21.9, "Sn": 29.0}}, "ground_state": {"method": "r²SCAN", "program": "our DFT code", "energy_above_hull_meV_per_atom": 51, "magnetic_order": "antiferromagnetic"}, "notes_on_the_results": {"notes": ["The remaining notes are on the crystal's structure and ground state.", "In its magnetic order, a distortion strains the crystal by up to 0.5% and shifts atoms by up to 0.08 Å, which is averaged out in the structure that is given."]}, "run_times": {"this_property": ["Our DFT code, r²SCAN single point with Bader charges (18 atoms, 300 k-points, spin-polarised): 1.8 min on 16 vCPUs (AMD EPYC)."]}}